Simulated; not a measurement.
{"formula": "NiRu2Pt", "space_group": "Pmm2", "property": "electric field gradients and quadrupole couplings", "method": {"name": "r²SCAN", "program": "our DFT code", "known_error": "These runs use our DFT code's usual PAW data, as the ground state did."}, "notes": ["The gradients are for atoms at rest. Vzz is the tensor's principal value of largest size. A coupling is the size of eQVzz/h, for the isotope's tabulated quadrupole moment Q (Stone, IAEA, INDC(NDS)-0833, 2021). A site's number counts its element's sites in the structure's order.", "Spin–orbit coupling is left out, which can move the gradients at and beside Pt. In our tests it moved some heavy elements' by next to nothing, and Bi's in Bi₂Se₃ by over half.", "We haven't compared a gradient at Pt with measurement, so the known error doesn't cover it.", "The gradients are those of the magnetic state, whose order, uneven filling of the orbitals or slight distortion can give a site a gradient or an asymmetry that the structure's symmetry forbids. Where it makes a site's atoms differ, the largest is given. An NQR line leaves out the hyperfine field of that order, which would split it."], "caution": "Some of these results are doubtful; see the notes after them.", "structure": {"cell": {"a": 2.684, "b": 3.706, "c": 5.338}, "sites": [["Ni", "1a", 0, 0, 0], ["Ru", "1a", 0, 0, 0.4764], ["Ru", "1d", 0.5, 0.5, 0.2471], ["Pt", "1d", 0.5, 0.5, 0.756]], "relaxed_in": "r²SCAN", "starting_structure": "a calculated one from the Alexandria database"}, "values": {"sites": {"Ni": {"Vzz_1e21_V_per_m2": 2.15, "asymmetry": 0.51, "isotope": "61Ni", "quadrupole_coupling_size_MHz": 8.42, "highest_NQR_line_MHz": 4.39}, "Ru1": {"Vzz_1e21_V_per_m2": 0.51, "asymmetry": 0.61, "isotope": "101Ru", "quadrupole_coupling_size_MHz": 5.69, "highest_NQR_line_MHz": 1.6}, "Ru2": {"Vzz_1e21_V_per_m2": -1.57, "asymmetry": 0.15, "isotope": "101Ru", "quadrupole_coupling_size_MHz": 17.5, "highest_NQR_line_MHz": 5.23}, "Pt": {"Vzz_1e21_V_per_m2": -5.27, "asymmetry": 0.42, "Vzz_axis": "along a (towards a neighbouring Pt)"}}}, "ground_state": {"method": "r²SCAN", "program": "our DFT code", "energy_above_hull_meV_per_atom": 90, "magnetic_order": "antiferromagnetic", "kind_of_order_is_decided_in_this_method": false}, "notes_on_the_results": {"notes": ["By Löwdin's projections in our DFT code, Pt's d orbitals hold 8.90 electrons, and dxy + dx²−y² − (dxz + dyz)/2 − dz² is +0.01, with z along the axis of Vzz. These counts move charge from anions to cations, so they compare only between sites with like neighbours, and to about 0.03 electron. A positive imbalance makes Vzz more positive, but uneven p orbitals, which aren't counted, often outweigh it.", "The gradient at Pt is what is left of large parts that cancel.", "The gradient at Ni is less sure than the known error says. In our repeats of gradients over 0.3 × 10²¹ V/m² that passed our other checks, our DFT code's and VASP's sizes differed by over a quarter at 17 of 48 sites of Ni, against 4% of the sites of most other elements.", "At Ni, Ru1 and Ru2, a coarser mesh of k-points may change the gradient by up to a quarter, or by 0.04 × 10²¹ V/m² where it is small.", "The remaining notes are on the crystal's structure and ground state.", "The magnetic order is undecided, since the lowest states are too close to rank with confidence. DFT often gives a metal weak moments that the real one lacks, so this one's may not be real."]}, "run_times": {"this_property": ["Our DFT code, r²SCAN single point with electric field gradients (8 atoms, 3,744 k-points, spin-polarised): 2.7 min on 16 vCPUs (Intel Xeon).", "Our DFT code, r²SCAN single point with electric field gradients on a coarser k-mesh as a check (8 atoms, 1,768 k-points, spin-polarised): 84 s on 16 vCPUs (Intel Xeon).", "Our DFT code, r²SCAN single point (8 atoms, 2,000 k-points, spin-polarised): 2.2 min on 16 vCPUs (Intel Xeon).", "Together these used 1.7 vCPU-hours."]}}